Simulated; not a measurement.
{"formula": "La3IrIn3Sn2", "space_group": "P-62m", "property": "optical response and colour of a metal", "method": {"name": "r²SCAN", "program": "dft", "known_error": "In our tests on 21 metals, its reflectance near 633 nm missed the measured one by 4 percentage points in the median, but by 19 to 28 in copper, TiN and AuAl₂, and in an earlier test by 38 in VN."}, "notes": ["The spectrum is that of independent particles, without local fields or spin–orbit coupling. The free electrons' damping isn't calculated, but taken as 0.1 eV. The transitions between bands are smeared by 0.1 eV, and their lifetimes, which would smooth peaks and dips, are left out.", "A reflectance is a flat surface's at normal incidence, and the colour is that of its mirror reflection in daylight. They and ε are means over polarisations. The film is free-standing and has that mean ε, and the sunlight is AM1.5G. The sphere is far smaller than the wavelength, and a value for a range is a mean over photon energy. The dip is the lowest clear local minimum from 390 to 750 nm, and its place is only rough.", "r²SCAN misplaces the f levels of La, so the transitions from or to them are unreliable.", "The lowest plasmon is taken as the first energy at which ε₁ rises through zero with an ε₂ under 2, or under 5 if that zero is sharp. The strongest peak of energy loss can lie far higher. Over 8 eV ε₁ often grazes zero, so the plasmon can be many eV wide, and another zero could have counted. Its energy hasn't been tested against measurement."], "values": {"unscreened_plasma_energy_of_free_electrons_eV": 2.49, "least_unscreened_plasma_energy_over_polarisations_eV": 2.26, "polarisation_of_plasmon_and_onset": "along c", "lowest_plasmon_eV": 12.68, "interband_onset_eV": null, "reflectance_percent": {"450 nm": 52, "550 nm": 50, "633 nm": 49, "650 nm": 50}, "permittivity_at_633_nm": {"ε1": 6.7, "ε2": 20}, "dip_in_reflectance": {"wavelength_nm": 610, "reflectance_percent": 48}, "interband_ε2": {"0.5 eV": 9.5, "0.75 eV": 8.4, "1 eV": 17, "1.25 eV": 27, "1.5 eV": 33, "2 eV": 20, "3 eV": 20, "5 eV": 7.2}, "colour_CIELAB": {"L*": 76, "a*": 0, "b*": -2, "C*": 2}, "sunlight_absorbed_by_an_opaque_piece_percent": 48, "daylight_through_a_10_nm_film_percent": 22, "width_of_hyperbolic_range_eV": 0.0, "absorption_of_a_small_sphere_in_water_um2_per_um3": {"400 to 700 nm": 11, "700 to 1350 nm": 3.5}, "mean_interband_ε2_from_800_to_2500_nm": 19}, "structure": {"cell": {"a": 7.777, "c": 4.609}, "sites": [["La", "3f", 0.389, 0, 0], ["Ir", "1a", 0, 0, 0], ["In", "3g", 0.7718, 0, 0.5], ["Sn", "2d", "1/3", "2/3", 0.5]], "relaxed_in": "r²SCAN", "starting_structure": "a guess, made by putting other elements into another crystal's structure, and relaxing or resizing it with learned potentials"}, "ground_state": {"method": "r²SCAN", "program": "dft", "energy_above_hull_meV_per_atom": 0, "magnetic_order": "none"}, "notes_on_the_results": {"notes": ["The free electrons' plasma energy is 2.49 eV (2.3 across c and 2.9 along c). The plasmon is given for light polarised along c, where the crystal conducts best. That polarisation's ε₁ first rises through zero at 0.54 eV, but with an ε₂ of 6.5 that is too damped to count as a plasmon. The lowest zero that is sharp, or has little loss, is the plasmon at 12.68 eV.", "Up to 8 eV, the mean ε₂ of the transitions between bands has a local peak of 35 at 1.4 eV. For light polarised along c, the ε₂ of the transitions between bands is already over 1 at 0.3 eV, the lowest energy that is looked at, so no onset is given. A clear window, in which it stays under 1 just above the plasmon, is looked for only where the plasmon lies under 5 eV.", "At 633 nm, depending on the polarisation, it reflects 52% across c and 42% along c, a contrast of 10 points.", "The absorption of a small sphere of it in water has no strong, clear peak between 0.5 and 5 eV, but rises to 76 μm² per μm³ by 5 eV. The sphere's plasmon needs ε₁ near −3.5 and a small ε₂.", "From 4.49 eV to 4.87 eV, ε₁ is negative for one polarisation and positive for another, and that is the widest of several such stretches. But to count as hyperbolic it has to be larger in size than ε₂ in both, and no such range is 0.05 eV wide. Within that stretch it comes nearest at 4.60 eV, where ε is −6.0 + 8.1i across c and 0.49 + 8.8i along c."]}, "run_times": {"this_property": ["r²SCAN single point with independent-particle optics (9 atoms, 360 k-points, 108 empty bands): 40 min on 4 vCPUs (AMD EPYC)."]}}